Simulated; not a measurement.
{"formula": "Co2Te3O8", "space_group": "C2/c", "property": "effective masses", "method": {"name": "r²SCAN+U without spin–orbit coupling or phonons, as the bare bands' conductivity masses, averaged over each edge's carriers at 300 K", "program": "The DFT code and BoltzTraP2 26.3.1"}, "notes": ["A carrier's mass is the harmonic mean over directions.", "The distance to the next band is the least at one k-point, among the states within 0.1 eV of the edge.", "The moments are held in their order, which a real crystal may have lost at 300 K. Another order, even of nearly the same energy, can halve or double a heavy mass.", "These masses can depend strongly on the U, and with the same U two codes differed by a quarter in one of our tests. Real carriers in such a crystal may hop as small polarons, which are left out.", "The remaining notes are on the crystal's structure and ground state.", "In our tests on oxides, the gap in r²SCAN with a U missed measured ones by 0.5 eV on average, and was about as often too wide as too narrow.", "r²SCAN+U can choose the wrong magnetic order, or give one to a crystal that really has none."], "caution": "Some of these results are doubtful; see the notes after them.", "values": {"electron_mass_mₑ": 2.6, "electron_masses_by_direction_mₑ": {"at 5° from a": 1.7, "along b": 2.4, "at 5° from the normal to the ab plane": 7.4}, "electron_density_of_states_mass_mₑ": 4.4, "effective_density_of_conduction_states_at_300_K_per_cm3": 2.3e+20, "distance_to_the_next_conduction_band_of_its_spin_eV": 0.0, "hole_mass_mₑ": 6.8, "hole_masses_by_direction_mₑ": {"at 7° from [101]": 4.9, "at 12° from [10−1]": 7.4, "along b": 9.7}, "hole_density_of_states_mass_mₑ": 6.1, "effective_density_of_valence_states_at_300_K_per_cm3": 3.7e+20, "distance_to_the_next_valence_band_of_its_spin_eV": 0.0}, "structure": {"cell": {"a": 12.778, "b": 5.213, "c": 11.626, "beta": 98.92}, "sites": [["Co", "8f", 0.2288, 0.2006, 0.3514], ["Te", "4e", 0, 0.8488, 0.25], ["Te", "8f", 0.1359, 0.1945, 0.0552], ["O", "8f", 0.0793, 0.0737, 0.3559], ["O", "8f", 0.1138, 0.1198, 0.6393], ["O", "8f", 0.1976, 0.3694, 0.1909], ["O", "8f", 0.239, 0.4898, 0.9713]], "relaxed_in": "r²SCAN+U (U = 2.3 eV on Co)", "starting_structure": "a calculated one from the Materials Project"}, "ground_state": {"method": "r²SCAN+U", "program": "dft", "energy_above_hull_meV_per_atom": 0, "magnetic_order": "antiferromagnetic"}, "notes_on_the_results": {"notes": ["The magnetic cell is twice as large as the crystal's primitive cell. That folds the bands, so the next band can be the same one, brought from another wavevector."], "on_the_method": {"known_error": "We have no test on magnets or on bands as narrow as its holes', whose masses depend strongly on the functional and the U, and whose real carriers often hop as small polarons."}}, "run_times": {"this_property": ["r²SCAN+U single point with band energies, 10 runs (52 atoms, 60 k-points, spin-polarised): from 47 s (bands at 1 k-point) to 5.2 min (bands at 160 k-points) on 16 vCPUs (AMD EPYC), summing to 31 min.", "BoltzTraP2, band interpolation and Boltzmann transport (52 atoms, 32 bands, 449 irreducible k-points): 20 s on 4 vCPUs (AMD EPYC).", "Together these used 8.4 vCPU-hours."]}}